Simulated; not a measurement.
{"formula": "Cu2SnS2", "space_group": "Pm", "property": "phonon spectrum", "method": {"name": "harmonic phonons by finite displacements in r²SCAN", "program": "The DFT code for the forces and phonopy 4.13 for the dynamical matrices, with our own scripts for the force constants, their interpolation and the sums", "known_error": "In our tests of r²SCAN on insulators without moments, the highest optical frequency at Γ, without any longitudinal shift, was typically 1.3% from the measured one (91 crystals) and the entropy at 298 K 1.2% (62), with nine in ten within about 6 and 4%, but one soft polar mode was 30% too low. Those tests had phonopy's usual interpolation, and not this one, which hasn't been tested against measurement. It's least sure for the softest sound waves, which it can make too stiff or too soft, and so for the displacements, above all in layers, chains or molecules."}, "notes": ["The force constants are from frozen waves at 8 distinct wavevectors, on a superlattice that is at least 7 Å across.", "The LO–TO splitting is from Born charges and ε∞ found by perturbation theory with r²SCAN.", "On a superlattice under 10 Å across the displacements may be off by 5% or more, since it has few of the long waves on which they rest.", "The sums over the modes are given whether or not the crystal survives to each temperature, and leave out anharmonicity and thermal expansion.", "An instability between the calculated wavevectors could be missed, as could a weak one to a uniform strain.", "The Debye temperature is that of a Debye spectrum with the same mean frequency, and can lie far from the usual one, which rests on the sound waves.", "Wavevectors q are in the reciprocal axes of the conventional cell.", "The values leave out spin–orbit coupling.", "The remaining notes are on the crystal's structure and ground state.", "r²SCAN puts Cu's and Ag's filled d levels too high, so such a compound's gap is typically 0.6 to 1.1 eV too narrow, and can close."], "values": {"has_imaginary_modes": false, "highest_frequency_cm-1": 331, "optical_frequencies_at_gamma_cm-1": [41, 44, 78, 87, 102, 117, 186, 203, 243, 264, 296, 310], "frequencies_at_zone_boundary_cm-1": {"q = (0, 1/2, 1/2)": [15, 42, 54, 56, 70, 85, 90, 114, 155, 203, 250, 258, 261, 313, 328], "q = (1/2, 0, 0)": [20, 39, 42, 48, 64, 77, 90, 98, 124, 206, 210, 251, 275, 294, 303], "q = (1/2, 1/2, 0)": [27, 46, 49, 63, 76, 90, 95, 109, 154, 189, 261, 262, 274, 300, 331], "q = (0, 0, 1/2)": [30, 36, 37, 55, 67, 85, 85, 90, 118, 181, 215, 256, 273, 295, 311], "q = (1/2, 0, 1/2)": [31, 37, 45, 54, 68, 77, 89, 106, 113, 203, 224, 252, 272, 288, 304], "q = (1/2, 1/2, 1/2)": [35, 43, 53, 61, 72, 78, 87, 109, 158, 193, 255, 264, 264, 308, 329], "q = (0, 1/2, 0)": [36, 53, 61, 65, 75, 78, 88, 113, 152, 200, 253, 260, 283, 301, 329]}, "dispersion_cm-1": {"(ζ, 0, 0)": {"ζ = 0": [0, 0, 0, 41, 44, 78, 87, 105, 118, 186, 221, 248, 270, 297, 310], "ζ = 1/8*": [16, 20, 31, 42, 44, 79, 87, 101, 119, 189, 220, 248, 271, 296, 309], "ζ = 1/4*": [23, 34, 43, 45, 55, 80, 88, 94, 121, 196, 217, 249, 272, 294, 307], "ζ = 3/8*": [22, 39, 43, 47, 63, 78, 89, 96, 123, 203, 212, 251, 274, 294, 304], "ζ = 1/2": [20, 39, 42, 48, 64, 77, 90, 98, 124, 206, 210, 251, 275, 294, 303]}, "(0, ζ, 0)": {"ζ = 0": [0, 0, 0, 41, 44, 78, 92, 102, 117, 203, 241, 243, 264, 296, 310], "ζ = 1/8*": [18, 19, 39, 45, 64, 78, 90, 101, 118, 203, 243, 250, 263, 293, 314], "ζ = 1/4*": [31, 35, 43, 70, 76, 84, 86, 102, 129, 201, 249, 257, 270, 290, 321], "ζ = 3/8*": [35, 49, 54, 69, 75, 82, 89, 109, 146, 201, 253, 259, 280, 296, 327], "ζ = 1/2": [36, 53, 61, 65, 75, 78, 88, 113, 152, 200, 253, 260, 283, 301, 329]}, "(0, 0, ζ)": {"ζ = 0": [0, 0, 0, 41, 48, 78, 87, 103, 128, 186, 214, 261, 266, 302, 310], "ζ = 1/8*": [11, 16, 23, 40, 49, 78, 87, 102, 127, 185, 214, 260, 267, 301, 310], "ζ = 1/4*": [20, 28, 40, 41, 55, 79, 86, 97, 124, 184, 215, 258, 270, 298, 310], "ζ = 3/8*": [27, 34, 38, 50, 65, 81, 85, 92, 120, 182, 215, 256, 272, 296, 311], "ζ = 1/2": [30, 36, 37, 55, 67, 85, 85, 90, 118, 181, 215, 256, 273, 295, 311]}}, "density_of_states": {"bin_width_cm-1": 20, "percent_of_modes": [0, 8, 14, 14, 11, 6, 3, 3, 0, 3, 6, 2, 7, 9, 5, 5, 3]}, "mean_frequency_cm-1": 149, "mean_frequency_by_element_cm-1": {"Cu": 103, "Sn": 85, "S": 228}, "debye_temperature_of_the_mean_frequency_K": 287, "widest_gap_cm-1": 23, "branch_groups": [{"branches": 9, "range_cm-1": [0, 158], "kinetic_energy_percent": {"Cu": 57, "Sn": 31, "S": 12}}, {"branches": 6, "range_cm-1": [181, 331], "kinetic_energy_percent": {"S": 82, "Cu": 15}}], "zero_point_energy_meV_per_atom": 27.8, "vibrational_free_energy_meV_per_atom": {"50 K": 26, "100 K": 20, "200 K": -6, "298 K": -43, "600 K": -198, "1000 K": -464}, "vibrational_entropy_J_per_K_mol_atoms": {"50 K": 8.0, "100 K": 17.5, "200 K": 31.2, "298 K": 40.3, "600 K": 57.2, "1000 K": 69.8}, "isochoric_heat_capacity_J_per_K_mol_atoms": {"50 K": 10.7, "100 K": 17.0, "200 K": 22.0, "298 K": 23.5, "600 K": 24.6, "1000 K": 24.8}, "isochoric_specific_heat_at_298_K_J_per_g_K": 0.379, "mean_on_site_force_constant_N_per_m": {"Cu": 61, "Sn": 68, "S": 112}, "rms_displacement_along_one_axis_at_298_K_Å": {"Cu": 0.186, "Sn": 0.133, "S": 0.135}, "rms_displacement_along_one_axis_at_0_K_Å": {"Cu": 0.063, "Sn": 0.047, "S": 0.058}, "rms_displacement_by_axis_at_298_K_Å": {"Cu": {"a": 0.203, "b": 0.153, "c": 0.218}, "Sn": {"a": 0.12, "b": 0.138, "c": 0.138}, "S": {"a": 0.145, "b": 0.132, "c": 0.124}}}, "structure": {"cell": {"a": 4.289, "b": 3.869, "c": 6.351, "beta": 109.23}, "sites": [["Cu", "1a", 0, 0, 0], ["Cu", "1b", 0.359, 0.5, 0.9006], ["Sn", "1a", 0.6546, 0, 0.4091], ["S", "1a", 0.4754, 0, 0.7646], ["S", "1b", 0.2089, 0.5, 0.2111]], "relaxed_in": "r²SCAN", "starting_structure": "a calculated one from the Alexandria database"}, "ground_state": {"method": "r²SCAN", "program": "dft", "energy_above_hull_meV_per_atom": 108, "magnetic_order": "none"}, "notes_on_the_results": {"notes": ["For the interpolation, each force constant, apart from the dipoles' part, which is summed by Ewald's method, is shared among its pair's periodic images, with weights that fall as the seventh power of their distance, and the shares are then adjusted to meet Born and Huang's conditions of rotational invariance and zero stress. That leaves the modes at the superlattice's own wavevectors as they were calculated.", "The optical frequencies at Γ are without the shift of the longitudinal modes, which takes none above the highest.", "The zone's boundary is listed only where a wave doubles the cell. The softest mode there has 67% of its kinetic energy on Cu, 19% on Sn and 14% on S. Cu moves furthest.", "The dispersion's lines are in the reciprocal axes of the conventional cell, and run from Γ up to the wave that doubles the primitive cell. A point with * is interpolated, which is least sure for the lowest branches, and can make a real mode imaginary, or an imaginary one real. At ζ = 0 the longitudinal modes have their shift for that direction. On a superlattice under 10 Å across, a low mode with * can be off by half or more, as one was in our test of HfVGe."]}, "run_times": {"this_property": ["r²SCAN single point, 21 runs (5 atoms, 576 k-points): 28 to 55 s each on 4 vCPUs (Intel Xeon), summing to 15 min.", "r²SCAN single point, 62 runs (10 atoms, 288 k-points): 10 to 38 s each on 16 vCPUs, summing to 21 min.", "r²SCAN DFPT permittivity and Born charges with their ground state (5 atoms, 400 k-points, 1,344-point k-mesh for the density and further k-points of its own for the field's response): 49 s on 16 vCPUs (Intel Xeon).", "phonopy, phonon spectrum and thermal properties from given force constants (5 atoms): 2 s on 4 vCPUs (Intel Xeon).", "phonopy, phonon spectrum and thermal properties from given force constants (5 atoms): 6 s on 1 vCPU (Intel Xeon).", "phonopy, phonon density of states from given force constants (5 atoms): 2 s on 1 vCPU (Intel Xeon).", "phonopy, phonon dispersion from given force constants (5 atoms): 1 s on 1 vCPU (Intel Xeon).", "Together these used 6.8 vCPU-hours."]}}